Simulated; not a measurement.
{"fragment": "Al(dmap)I2", "formula": "AlC5H12NOI2", "abbreviations": {"dmap": "1-dimethylamino-2-propoxide, C5H12NO"}, "face": "θ-CuAl₂(001)", "about": "Part of a network of reactions for the thermal atomic layer deposition of CuAl2 on itself. The slab was cut from the crystal at rev-vdW-DF2's lattice (a = 6.044, c = 4.870 Å), and is 7.1 Å thick, with its lowest 55% of atoms held and Al outermost. In rev-vdW-DF2 it had the lowest surface energy of 29 endings of 9 low-index faces that aren't polar, each in its smallest cell, at chemical potentials midway between those of the film's equilibria with its two neighbouring solids. In rev-vdW-DF2's tests of this slab with Cl, CO and an adatom, a finer k-mesh than the energies' moved an energy of adsorption by up to 0.07 eV (5.8%), a wider cell (where the site was the same) by 0.02 eV (1.8%), and more held layers by 0.10 eV (8.0%), where the percentages are of those energies' mean size. The film is taken to be this form of the crystal, though it may grow in another, or be amorphous.", "method": "Plane-wave PAW DFT. rev-vdW-DF2 made the structures and vibrations, from starts that learned potentials proposed, and r²SCAN+rVV10, optB88-vdW and RPBE are single points on those structures. optB88-vdW is close kin to rev-vdW-DF2, so their agreement shows little, and RPBE has no dispersion, so it binds large fragments too weakly. A star marks what is adsorbed. Each fragment is alone in its cell on a clean face, where a film that grows is crowded and rough. Energies are electronic, with no zero-point energy unless they say so. The slab is Al80Cu30, with its lowest 60 atoms held, in a cell of 1.83 nm² by 27.5 Å, with a dipole correction. Its k-mesh is 2×2 shifted for structures and 3×3 for energies, which are extrapolated from a Gaussian smearing of 0.2 eV. Each energy had a search for lower electronic states. rev-vdW-DF2's also tested for a magnet, and the other methods have spin only where it found one. Free molecules and solids were relaxed in rev-vdW-DF2 too, in cells and meshes of their own, and each method has one cutoff for them and the slab. Atoms count as bonded within 1.22 times the sum of their covalent radii plus 0.1 Å, and hollows of different stacking aren't told apart. Wavenumbers are with the slab held still, so by the reduced mass the stretch of a bond to one of its atoms is too low, by up to about half where that atom is much the lighter.", "search": "The learned potential PET-MAD relaxed 112 starts, which were made by docking it at random sites. It then tried 96 changes to the lowest. Another learned potential relaxed 144 more starts. DFT relaxed 4 of the proposed structures.", "known_errors": ["Against 9 binding energies of H, O and small molecules on Ru, Rh and Ir, derived from measurements, the mean absolute error was 0.33 eV (29% of the mean size) in rev-vdW-DF2, 0.49 (43%) in r²SCAN+rVV10, 0.33 (29%) in optB88-vdW and 0.29 (25%) in RPBE. In rev-vdW-DF2, all of them were too strong. RPBE's error is mostly that of NH₃ and two alkanes, which it binds too weakly or not at all. In rev-vdW-DF2, 7 differences between them of over 0.2 eV (0.61 on average) were 25% off, and 100% had the right sign. So rev-vdW-DF2 missed our pass mark (0.2 eV and 25%, with differences under 50% off and 85% right in sign). Trends between faces are barely tested. No measured case had a halogen, a precursor or a large ligand, or was on Mo or a compound.", "In all 26 whole reactions that were checked against tabulated enthalpies (of metal halides, carbonyls and RuO₄), all four methods put the way from the gaseous precursor to the film too far uphill, by a mean 1.6 to 1.9 eV a molecule (47% to 57% of the mean size). Their spread doesn't show this error, and how it's shared among the steps is unknown.", "A random 75 early fragments were searched again, about three times as hard and from another seed. In rev-vdW-DF2 that found a state over 0.1 eV lower (3% of a mean formation energy) in 6 of them, by at most 0.8 eV. The larger ones among them had had about 50 to 65 starts on PET-MAD, where later ones have 112."], "first_starts_that_became_something_else_on_PET-MAD": {"Al(dmap)I* + I*": 56, "Al(dmap)* + 2 I*": 2}, "adsorption_energy_eV": {"reaction": "Al(dmap)I2(g) → Al(dmap)I2*", "rev-vdW-DF2": -2.15, "r²SCAN+rVV10": -2.18, "optB88-vdW": -2.27, "RPBE": -0.63, "range": "1.64 eV, 91% of their mean size (0.12 eV without RPBE)", "signs": "agree"}, "formation_energy_eV": {"reaction": "Al(solid) + 5 CH4(g) + H2O(g) + NH3(g) + 2 HI(g) → Al(dmap)I2* + 7.5 H2(g)", "rev-vdW-DF2": -1.37, "r²SCAN+rVV10": -1.06, "optB88-vdW": -1.82, "RPBE": 1.75, "range": "3.57 eV, 238% of their mean size (0.76 eV without RPBE)", "signs": "differ, but only by RPBE's"}, "desorption": {"about": "Whole, by detailed balance with an ideal gas, assuming that every collision sticks with no barrier, on 15 sites a nm². It may react sooner. The adsorbate's atoms vibrate harmonically on a rigid slab, with imaginary modes and those under 50 cm⁻¹ raised to that, which understates the entropy of what is loosely bound.", "°C": [200, 300, 400], "rev-vdW-DF2_zero_point_change_on_adsorbing_eV": 0.01, "free_energy_of_adsorption_at_10_Pa_eV": {"rev-vdW-DF2": [-0.7, -0.41, -0.12], "r²SCAN+rVV10": [-0.72, -0.43, -0.14], "optB88-vdW": [-0.81, -0.52, -0.23]}, "log10_rate_constant_per_s": {"rev-vdW-DF2": [-3.8, 0.0, 2.7], "r²SCAN+rVV10": [-4.1, -0.2, 2.5], "optB88-vdW": [-5.0, -1.0, 1.8], "range": [1.2, 1.0, 0.9]}, "unbound_at_this_structure_or_too_weakly_bound_for_a_rate_in": ["RPBE"]}, "in_rev-vdW-DF2": {"bonded": "Al to 2 Al; O to 1 Al; I to 1 Al", "bonds_to_the_slab_Å": {"Al1–Al(s)": [2.67, 2.84], "O8–Al(s)": [1.89], "I22–Al(s)": [2.75]}, "own_bonds_Å": {"C2–C6": 1.52, "Al1–O8": 1.9, "C6–O8": 1.45, "C6–C9": 1.53, "Al1–N12": 2.1, "C9–N12": 1.49, "N12–C13": 1.48, "N12–C17": 1.49, "Al1–I21": 2.65, "Al1–I22": 3.04}, "bader_charge_e": -0.98, "bader_charges_e": {"Al1": 1.43, "C2": 0.01, "C6": 0.47, "O8": -1.44, "C9": 0.28, "N12": -1.12, "C13": 0.29, "C17": 0.27, "I21": -0.7, "I22": -0.71}, "work_function_eV": {"clean": 4.06, "with_it": 3.42}, "largest_move_of_a_slab_atom_Å": 0.27, "wavenumbers_cm-1": "19 30 39 40 50 67 78 86 89 139 145 151 192 196 234 264 284 290 299 307 358 381 423 479 487 503 617 819 833 909 915 983 1000 1035 1071 1083 1112 1169 1171 1224 1268 1297 1327 1351 1364 1390 1413 1422 1427 1429 1441 1443 1450 1454 2881 2921 2925 2931 2933 2993 3002 3003 3015 3018 3033 3058", "poses_and_their_eV_above_it_on_the_structures_mesh": [["Al to 2 Al; O to 1 Al; I to 1 Al", 0.0], ["Al to 2 Al; O to 1 Al; I to 1 Al", 0.08], ["Al to 2 Al; O to 1 Al; I to 1 Al (×2)", 0.2]], "structure_Å": "Al1 0.00 0.00 2.33; C2 1.98 3.28 3.48; H3 2.70 2.47 3.66; H4 1.92 3.91 4.38; H5 2.33 3.90 2.65; C6 0.61 2.69 3.17; H7 -0.09 3.50 2.90; O8 0.66 1.76 2.07; C9 0.09 1.92 4.39; H10 0.93 1.39 4.87; H11 -0.36 2.61 5.13; N12 -0.90 0.88 4.01; C13 -1.16 0.01 5.18; H14 -1.94 -0.71 4.94; H15 -1.48 0.64 6.04; H16 -0.24 -0.52 5.45; C17 -2.18 1.51 3.57; H18 -2.88 0.72 3.27; H19 -2.61 2.10 4.40; H20 -2.00 2.16 2.71; I21 2.24 -0.99 3.35; I22 -1.30 -2.69 2.85; Al(s) -1.42 -0.02 0.07; Al(s) 1.28 -0.92 -0.03; Al(s) 0.87 2.27 0.26; Al(s) -0.97 -3.22 0.18"}, "doubts": ["Some of these results are doubtful; see the notes after them."], "notes_on_the_results": {"doubts": ["In DFT 1 of its 4 starts didn't stay whole, and the lowest of those became Al(dmap)I* + I*, so this minimum may be a high and short-lived one, whose energy is no guide to how strongly the face binds it."]}, "run_times": ["a search for a fragment's poses with the learned potential PET-MAD (132 atoms): 825 s on 16 vCPUs (AMD EPYC).", "relaxations with a learned potential, and not DFT (132 atoms): 37 s on one shared H100.", "rev-vdW-DF2 relaxation of a slab, 5 runs (110 to 132 atoms): 31 to 466 s each on 16 vCPUs (AMD EPYC).", "rev-vdW-DF2 single point on a slab, with a search for lower electronic states, 3 runs (110 to 132 atoms): 26 to 330 s each on 16 vCPUs (AMD EPYC).", "r²SCAN+rVV10 single point on a slab, with a search for lower electronic states, 2 runs (110 to 132 atoms): 165 to 301 s each on 16 vCPUs (AMD EPYC, Intel Xeon).", "optB88-vdW single point on a slab, with a search for lower electronic states, 2 runs (110 to 132 atoms): 61 to 78 s each on 16 vCPUs (AMD EPYC).", "RPBE single point on a slab, with a search for lower electronic states, 2 runs (110 to 132 atoms): 47 to 82 s each on 16 vCPUs (AMD EPYC).", "rev-vdW-DF2 force constants of an adsorbate by finite differences in the DFT code, 4 runs (132 atoms): 695 to 1,129 s each on 16 vCPUs (AMD EPYC)."]}